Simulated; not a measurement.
{"formula": "V2Mo2O11", "space_group": "R-3m", "property": "band gap under pressure", "method": {"name": "r²SCAN+rVV10, from cells of slightly less and more volume with the shape and atoms relaxed, at 0 K", "program": "dft", "known_error": "In our tests of r²SCAN on nine mostly stiff crystals without moments, the gap's dE/d ln V was on average 1.0 eV from the measured one and its dE/dP 7 meV per GPa, though a soft crystal's error per GPa can be many times that."}, "notes": ["Its molecules, chains or layers are only weakly bound to one another, so the modulus, and any slope per GPa, is rough."], "caution": "Some of these results are doubtful; see the notes after them.", "structure": {"cell": {"a": 5.393, "c": 24.456}, "sites": [["V", "6c", 0, 0, 0.1304], ["Mo", "6c", 0, 0, 0.387], ["O", "6c", 0, 0, 0.317], ["O", "9d", 0.5, 0, 0.5], ["O", "18h", 0.1559, 0.8441, 0.0795]], "relaxed_in": "r²SCAN+rVV10", "starting_structure": "a calculated one from the Open Quantum Materials Database"}, "values": {"gap_slope_with_pressure_meV_per_GPa": 9.0, "gap_slope_with_log_volume_eV": -0.46, "least_direct_gap_slope_with_log_volume_eV": -0.58, "hydrostatic_bulk_modulus_GPa": 51.3}, "ground_state": {"method": "r²SCAN+rVV10", "program": "dft", "energy_above_hull_meV_per_atom": 114, "band_gap_eV": 0.95, "magnetic_order": "none"}, "notes_on_the_results": {"notes": ["With 2% less and more volume (steps of 0.02 in ln V), and the shape and atoms relaxed, the pressure changes by +1.09 and −0.96 GPa, which is a bulk modulus of 51.3 GPa. Each 1% of volume changes a by 0.08% and c by 0.83%.", "The r²SCAN+rVV10 gap changes by +11 meV when squeezed and by −8 meV when stretched, so dE/d ln V is −0.46 eV and dE/dP is 9.0 meV per GPa.", "The least direct gap changes by +14 meV when squeezed and by −10 meV when stretched, so its dE/d ln V is −0.58 eV and its dE/dP is 11.4 meV per GPa.", "A slope of under 1 eV in the volume is within the method's error, so even its sign is unsure.", "The remaining notes are on the crystal's structure and ground state.", "At its size, the gap in r²SCAN+rVV10 is typically 20 to 40% too narrow, by our tests, and can be under half the real one."]}, "run_times": {"this_property": ["r²SCAN+rVV10 relaxation in a fixed cell, 5 runs (15 atoms, 196 k-points): from 9 s (1 step) to 12 s (5 steps) on 16 vCPUs (AMD EPYC), summing to 52 s.", "r²SCAN+rVV10 single point with band energies, 3 runs (15 atoms, 108 k-points, bands at 26 k-points): 11 to 14 s each on 4 vCPUs (AMD EPYC), summing to 37 s.", "Together these used 16 vCPU-minutes."]}}